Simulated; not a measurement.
{"formula": "La2InSn2", "space_group": "P4/mbm", "property": "relaxed structure and formation energy", "method": {"name": "r²SCAN", "program": "dft", "known_error": "On alloys and other crystals with few anions or none in our tests, it missed measured formation enthalpies by 0.05 eV per atom and volumes by 1.5% on average. Its competing phases and elements may have used any of our builds. Put on one zero, their energies agreed within 0.13 meV per atom in nine of ten, but about one magnetic run in fifty ended in another state."}, "notes": ["A learned potential took the relaxation's first steps, and DFT finished it. No distortion of lower symmetry was looked for, except any that an order of spins or orbitals brings, so the crystal may be unstable against one.", "The values with spin–orbit coupling rest on a further run, with no atom moved. All the others leave it out.", "The hull is built from a list of measured and predicted phases of these elements, in the same method. Most of those were relaxed by a learned potential and then loosely by DFT, which in a few left the potential's cell as it was.", "The states at the Fermi level are averaged over about 0.1 eV.", "The formation energy is relative to double hcp La, tetragonal In and grey Sn.", "r²SCAN puts grey tin, the reference for Sn, about 0.1 eV per atom too far below white tin, the metal (against the real difference in Mehl et al., arXiv:2010.07168). So a metal's formation energy can be about 0.1 eV too high for each Sn atom, as our fit to measured intermetallics also finds, with a wide scatter. That changes its energy above the hull only where elemental Sn is a competing phase."], "values": {"formation_energy_eV_per_atom": -0.794, "energy_above_hull_meV_per_atom": 51, "cohesive_energy_eV_per_atom": 4.15, "band_gap_eV": 0.0, "states_at_fermi_level_per_eV_per_atom": 0.55, "unenhanced_sommerfeld_coefficient_mJ_per_K2_per_mol_of_atoms": 1.3, "density_g_per_cm3": 6.85, "volume_Å3_per_atom": 30.54, "magnetic_order": "none", "formation_energy_with_spin_orbit_eV_per_atom": -0.797, "band_gap_with_spin_orbit_eV": 0.0, "states_at_fermi_level_with_spin_orbit_per_eV_per_atom": 0.55, "dimensions_of_bonding": 3, "is_polar": false, "nearest_neighbours_Å": {"Sn–Sn": 2.89, "In–Sn": 3.17, "La–Sn": 3.25}, "neighbours": {"La": "6 Sn (2 at 3.25 and 4 at 3.42 Å), 4 In at 3.79 Å and 1 La at 4.02 Å", "In": "4 Sn at 3.17 Å and 8 La at 3.79 Å", "Sn": "1 Sn at 2.89 Å, 2 In at 3.17 Å and 6 La (2 at 3.25 and 4 at 3.42 Å)"}, "lowest_mixture_of_other_formulas": [{"formula": "La3In2Sn3", "space_group": "Cmcm", "share_of_atoms": 0.8, "formation_energy_eV_per_atom": -0.826, "structure_is_from": "our own calculations"}, {"formula": "LaSn", "space_group": "Cmcm", "share_of_atoms": 0.2, "formation_energy_eV_per_atom": -0.919, "structure_is_from": "the Materials Project"}], "energy_above_that_mixture_meV_per_atom": 51}, "structure": {"cell": {"a": 8.044, "c": 4.719}, "sites": [["La", "4g", 0.1769, 0.6769, 0], ["In", "2b", 0, 0, 0.5], ["Sn", "4h", 0.3729, 0.8729, 0.5]], "relaxed_in": "r²SCAN", "before_relaxation": {"source": "a calculated one from the Alexandria database", "space_group": "P4/mbm", "cell": {"a": 8.061, "c": 4.702}, "sites": [["La", "4g", 0.1754, 0.6754, 0], ["In", "2b", 0, 0, 0.5], ["Sn", "4h", 0.3719, 0.8719, 0.5]]}}, "notes_on_the_results": {"notes": ["Learned potentials relaxed some other structures of this formula and put them higher, and DFT didn't calculate them, so one may still be lower. The nearest is in space group Pbam, and is estimated to lie about 35 meV per atom higher.", "The relaxed crystal is itself among the listed phases, one built by analogy with a form of La₂InGe₂.", "No lower state came from starting with parallel or opposed spins."]}, "run_times": {"relaxation_and_ground_state": ["The learned potential PET-MAD, first guess at the structure, which DFT may not use (10 atoms): 9 s on 4 vCPUs (AMD EPYC).", "r²SCAN single point, 8 runs (10 atoms): from 12 s (108 k-points, light settings) to 51 s (108 k-points, spin-polarised, light settings) on 4 vCPUs (AMD EPYC), summing to 3.0 min.", "r²SCAN single point, 3 runs (20 atoms, 54 k-points, spin-polarised, light settings): 8 to 12 s each on 16 vCPUs (AMD EPYC), summing to 29 s.", "r²SCAN relaxation (10 atoms, 128 k-points, 4 steps): 10 s on 16 vCPUs (AMD EPYC).", "r²SCAN single point with band energies (10 atoms, 160 k-points, bands at 93 k-points): 11 s on 16 vCPUs (AMD EPYC).", "r²SCAN single point with density of states (10 atoms, 64 k-points, 512-point k-mesh for the density of states): 35 s on 4 vCPUs (AMD EPYC).", "r²SCAN+SOC single point with density of states (10 atoms, 64 k-points, 512-point k-mesh for the density of states): 24 s on 16 vCPUs (AMD EPYC).", "Together these used 35 vCPU-minutes."]}}